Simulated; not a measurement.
{"formula": "Cs2InSn2Br7", "space_group": "I4/mmm", "property": "Mössbauer parameters", "of": {"nucleus": "119Sn"}, "method": {"name": "r²SCAN+rVV10", "program": "dft", "known_error": "In our tests its isomer shifts missed 27 measured ones by 0.12 mm/s on average, and its splittings were typically a quarter off, and too large for tin(II)."}, "notes": ["The parameters are for atoms at rest. Velocities are for the γ ray of 23.87 keV. The splitting has the sign of eQVzz, for the excited level's tabulated quadrupole moment Q of −132 mb (Stone, IAEA, INDC(NDS)-0833, 2021).", "The isomer shift is against CaSnO₃ or SnO₂, from the density at the nucleus by a straight line that is fitted to the measured shifts of 27 sites. How well it ranks similar crystals hasn't been tested.", "Spin–orbit coupling is left out, which can move the gradients at and beside In and Sn. In our tests it moved some heavy elements' by next to nothing, and Bi's in Bi₂Se₃ by over half.", "The remaining notes are on the crystal's structure and ground state.", "The gap of a halide in r²SCAN+rVV10 is typically 25 to 35% too narrow, by our tests.", "With spin–orbit coupling a gap in r²SCAN+rVV10 is usually too narrow, so it needn't be nearer the real one than the gap without."], "values": {"sites": {"Sn": {"isomer_shift_mm_per_s": 4.06, "quadrupole_splitting_mm_per_s": 0.05, "Vzz_1e21_V_per_m2": -0.61, "asymmetry": 0, "Vzz_axis": "along c (towards a neighbouring Br)"}}}, "structure": {"cell": {"a": 5.728, "c": 28.979}, "sites": [["Cs", "4e", 0, 0, 0.1777], ["In", "2a", 0, 0, 0], ["Sn", "4e", 0, 0, 0.4005], ["Br", "2b", 0, 0, 0.5], ["Br", "4e", 0, 0, 0.2998], ["Br", "8g", 0, 0.5, 0.091]], "relaxed_in": "r²SCAN+rVV10", "starting_structure": "a calculated one from the Alexandria database"}, "ground_state": {"method": "r²SCAN+rVV10", "program": "dft", "energy_above_hull_meV_per_atom": 108, "magnetic_order": "none"}, "notes_on_the_results": {"notes": ["By Löwdin's projections, Sn's valence shell holds 1.90 s and 1.56 p electrons, of which the p orbital along the axis of Vzz holds 0.52 electrons, and the two across it 0.52 each on average. These counts move charge from anions to cations, so they compare only between sites with like neighbours, and to about 0.03 electron. In our tests an imbalance of under 0.2 electron followed the gradient poorly. In a few test crystals an s electron was worth about +3.6 mm/s of shift, and a p electron −0.4."]}, "run_times": {"this_property": ["r²SCAN+rVV10 single point with electric field gradients (12 atoms, 100 k-points): 26 s on 4 vCPUs (Intel Xeon).", "r²SCAN+rVV10 single point (12 atoms, 100 k-points): 48 s on 4 vCPUs (Intel Xeon).", "Together these used 4.9 vCPU-minutes."]}}